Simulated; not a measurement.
{"formula": "AcC2", "space_group": "I4/mmm", "property": "orbital make-up of the electronic states", "method": {"name": "r²SCAN, with Löwdin's projections of the states", "program": "our DFT code", "known_error": "In our tests on 61 crystals, our DFT code and VASP agreed within 0.05 eV on a centre and 1 point on a share nine times in ten, but another choice of orbitals often changes a share by 10 to 60% of itself, and typically moves a centre by 0.1 eV, or by 0.3 for an early metal's d and 0.7 for a metal's p."}, "notes": ["Our DFT code projects the states on free atoms' orbitals, made orthogonal by Löwdin's method, and our own script averages over energy, so counts and shares are approximate.", "A shell's centre is the mean energy of the middle 80% of its filled states, over all its element's atoms, and its marks are the means around their 10% and 90% points. Its count includes its share of the bonds, so a formally empty shell has one too.", "Energies are from the Fermi level, and states are counted down to −12 eV, or −17 for Ac 6d and C 2p. A shell may have gaps between its marks, so its centre is a mean and needn't be a level. Weight in a distant band can pull a mark far out, and the centre too.", "Densities of states are of both spins, and are converged to about 5%, except beside narrow peaks and in dips. Those at the Fermi level are averaged over about 0.1 eV, so beside a steep edge they take in its tail.", "The rest of the states lies in shells that aren't named, such as most elements' outer s, or in no orbital, as between the atoms. Most metals' empty p shells aren't projected on, so their neighbours' counts and shares take in part of that weight.", "The d shell of Ac is wide enough to take in part of the neighbours' states, so its weight in the filled states and at the Fermi level can be too high.", "The f shell of Ac is empty in the free atom, so its count is mixed in from other states, and its weight in the filled states and at the Fermi level depends much on the projection.", "The values leave out spin–orbit coupling."], "caution": "The crystal's structure or ground state is in some doubt; see the notes after the results.", "values": {"filled_shells": {"Ac 6d": {"electrons_per_atom": 1.7, "centre_eV": -3.84, "lower_mark_eV": -10.4, "upper_mark_eV": -0.4}, "Ac 5f": {"electrons_per_atom": 0.3, "centre_eV": -3.84, "lower_mark_eV": -6.7, "upper_mark_eV": -0.4}, "C 2p": {"electrons_per_atom": 3.0, "centre_eV": -4.64, "lower_mark_eV": -10.6, "upper_mark_eV": -2.6}}, "states_at_the_fermi_level_per_eV_per_atom": 0.32, "mean_states_per_eV_per_atom_in_ranges_from_the_fermi_level": {"−1.5 to 0 eV": 0.19, "−0.3 to 0 eV": 0.3, "0 to 0.3 eV": 0.34, "0 to 1.5 eV": 0.39}, "shares_at_the_fermi_level_percent": {"Ac 6d": 53, "C 2p": 33, "Ac 5f": 11, "the rest": 2}, "states_at_the_fermi_level_per_eV_per_atom_of_its_element": {"Ac 6d": 0.51, "Ac 5f": 0.11, "C 2p": 0.16}}, "structure": {"cell": {"a": 4.098, "c": 6.8}, "sites": [["Ac", "2a", 0, 0, 0], ["C", "4e", 0, 0, 0.4052]], "relaxed_in": "r²SCAN", "starting_structure": "a calculated one, made by putting other elements into a structure from the Materials Project or the Crystallography Open Database and relaxing it with the learned potential PET-OMat"}, "ground_state": {"method": "r²SCAN", "program": "our DFT code", "energy_above_hull_meV_per_atom": 7, "magnetic_order": "none"}, "notes_on_the_results": {"notes": ["Within 1.5 eV of the Fermi level the density of states, per eV and atom and averaged over about 0.1 eV, is highest (0.45) at +1.10 eV. Within 1.5 eV of the Fermi level it is lowest (0.10) at the lower end of that range.", "The remaining notes are on the crystal's structure and ground state.", "The crystal lies 7 meV per atom above another structure of this formula, one from our own calculations in space group Immm."]}, "run_times": {"this_property": ["Our DFT code, r²SCAN single point with density of states (3 atoms, 11×11×11 k-mesh, 19×19×19 k-mesh for the density of states): 10 s on 4 vCPUs (AMD EPYC)."]}}